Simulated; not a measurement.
{"series": "infrared bands: on several surfaces: RuCp₂ binds at X–H and loses Cp as CpH", "what_changes": "the surface", "about": "These values are gathered from the members' own records, and the series may have further members that aren't given here. A pair of members is compared in the methods that have both. The methods disagree on it if two put it in opposite orders, each by more than any stated margin, and it's otherwise too close to tell if one is within that margin. Signs are counted likewise. A percentage is null where the mean size is within the margin. Agreement between methods doesn't show that they're right.", "quantities": [{"quantity": "the harmonic wavenumber of the mean C–H stretch of CH on two C and M, after the step, in cm⁻¹", "methods_and_checks": [{"for": ["Si(100)-(2×1), with one H on each dimer atom"], "about": "Plane-wave PAW DFT on slabs in VASP 6.6.1, with each method's force constants at its own minimum, for the atoms around the named group alone. In the quantity's name, M stands for an added group's central atom, A for one of the face's own atoms other than C, N, O or a chalcogen, and Hal for a halogen. A mean is over r²SCAN+rVV10's modes of that motion, by our code's assignment, whatever their phase or intensity, so neither it nor a highest mode need be where a member's band peaks. The other methods' modes are matched to those. Anharmonicity, which these values lack, lowers a stretch of H by about 4%, or more if it's hydrogen-bonded. Against 31 measured bands of groups on semiconductors, r²SCAN+rVV10's wavenumbers (with anharmonicity for stretches of H, and otherwise harmonic) are a median 0.6% off, or 12 cm⁻¹, with 12 too high. 30 are within 6%, and the worst is 7% off. Of 23 differences of 20 cm⁻¹ or more between like bands, 23 have the right sign, and their median error is 30%. That passed our marks, which were a median of 2.5%, nine in ten within 6%, four signs in five, and differences to 50%."}, {"for": ["hydroxylated monoclinic HfO₂(-111), with 2.3 terminal OH and 2.3 bridging OH per nm²", "hydroxylated α-Al₂O₃(0001), with 15.3 bridging OH per nm²", "α-cristobalite SiO₂(101) with 4.9 single silanols per nm²", "β-Si₃N₄(0001) with 6.0 NH₂ and 6.0 NH per nm²"], "about": "Plane-wave PAW DFT on slabs in VASP 6.6.1, with each method's force constants at its own minimum, for the atoms around the named group alone. In the quantity's name, M stands for an added group's central atom, A for one of the face's own atoms other than C, N, O or a chalcogen, and Hal for a halogen. A mean is over r²SCAN+rVV10's modes of that motion, by our code's assignment, whatever their phase or intensity, so neither it nor a highest mode need be where a member's band peaks. The other methods' modes are matched to those. Anharmonicity, which these values lack, lowers a stretch of H by about 4%, or more if it's hydrogen-bonded. Against 27 measured bands of groups on oxides and nitrides, mostly as powders or films, r²SCAN+rVV10's wavenumbers (with anharmonicity for stretches of H, and otherwise harmonic) are a median 1.5% off, or 27 cm⁻¹, with 11 too high. 25 are within 6%, and the worst is 9% off. Of 24 differences of 20 cm⁻¹ or more between like bands, 19 have the right sign, and their median error is 60%. 2 more measured bands couldn't be matched with a calculated one. 1 hadn't finished, and couldn't turn the verdict. That missed our marks, which were a median of 2.5%, nine in ten within 6%, four signs in five, and differences to 50%."}], "members": [{"member": "Si(100)-(2×1), with one H on each dimer atom", "note": "Here it's the mean C–H stretch of CH on two C and Ru.", "r²SCAN+rVV10": 3222.0, "rev-vdW-DF2": 3141.0, "PBEsol": 3146.0}, {"member": "hydroxylated monoclinic HfO₂(-111), with 2.3 terminal OH and 2.3 bridging OH per nm²", "note": "Here it's the mean C–H stretch of CH on two C and Ru.", "r²SCAN+rVV10": 3214.0, "rev-vdW-DF2": 3129.0, "PBEsol": 3125.0}, {"member": "hydroxylated α-Al₂O₃(0001), with 15.3 bridging OH per nm²", "note": "Here it's the mean C–H stretch of CH on two C and Ru.", "r²SCAN+rVV10": 3188.0, "rev-vdW-DF2": 3101.0, "PBEsol": 3117.0}, {"member": "α-cristobalite SiO₂(101) with 4.9 single silanols per nm²", "note": "Here it's the mean C–H stretch of CH on two C and Ru.", "r²SCAN+rVV10": 3208.0, "rev-vdW-DF2": 3123.0, "PBEsol": 3127.0}, {"member": "β-Si₃N₄(0001) with 6.0 NH₂ and 6.0 NH per nm²", "note": "Here it's the mean C–H stretch of CH on two C and Ru.", "r²SCAN+rVV10": 3200.0, "rev-vdW-DF2": 3114.0, "PBEsol": 3126.0, "HSE06-D3(BJ)": 3234.0}], "agreement": {"margin": 10.0, "all methods": {"on_each_member's_sign": {"agree": 5, "disagree": 0}, "on_each_pair's_order": {"agree": 3, "disagree": 0, "too_close_to_tell": 7}}, "rev-vdW-DF2 against r²SCAN+rVV10": {"on_each_member's_sign": {"agree": 5, "disagree": 0}, "on_each_pair's_order": {"agree": 7, "disagree": 0, "too_close_to_tell": 3}, "mean_difference": -84.8, "mean_absolute_difference_as_percent_of_the_mean_size": 2.6, "mean_absolute_difference_in_changes_between_members_as_percent_of_their_mean_size": 15.9}, "PBEsol against r²SCAN+rVV10": {"on_each_member's_sign": {"agree": 5, "disagree": 0}, "on_each_pair's_order": {"agree": 3, "disagree": 0, "too_close_to_tell": 7}, "mean_difference": -78.2, "mean_absolute_difference_as_percent_of_the_mean_size": 2.4, "mean_absolute_difference_in_changes_between_members_as_percent_of_their_mean_size": 52.4}}}, {"quantity": "the harmonic wavenumber of the highest heavy-atom stretch of OH on A, after the step, in cm⁻¹", "methods_and_checks": ["Plane-wave PAW DFT on slabs in VASP 6.6.1, with each method's force constants at its own minimum, for the atoms around the named group alone. In the quantity's name, M stands for an added group's central atom, A for one of the face's own atoms other than C, N, O or a chalcogen, and Hal for a halogen. A mean is over r²SCAN+rVV10's modes of that motion, by our code's assignment, whatever their phase or intensity, so neither it nor a highest mode need be where a member's band peaks. The other methods' modes are matched to those. Anharmonicity, which these values lack, lowers a stretch of H by about 4%, or more if it's hydrogen-bonded. Against 27 measured bands of groups on oxides and nitrides, mostly as powders or films, r²SCAN+rVV10's wavenumbers (with anharmonicity for stretches of H, and otherwise harmonic) are a median 1.5% off, or 27 cm⁻¹, with 11 too high. 25 are within 6%, and the worst is 9% off. Of 24 differences of 20 cm⁻¹ or more between like bands, 19 have the right sign, and their median error is 60%. 2 more measured bands couldn't be matched with a calculated one. 1 hadn't finished, and couldn't turn the verdict. That missed our marks, which were a median of 2.5%, nine in ten within 6%, four signs in five, and differences to 50%."], "members": [{"member": "hydroxylated monoclinic HfO₂(-111), with 2.3 terminal OH and 2.3 bridging OH per nm²", "note": "Here it's the highest heavy-atom stretch of OH on Hf.", "r²SCAN+rVV10": 554.0, "rev-vdW-DF2": 533.0, "PBEsol": 530.0}, {"member": "α-cristobalite SiO₂(101) with 4.9 single silanols per nm²", "note": "Here it's the highest heavy-atom stretch of OH on Si.", "r²SCAN+rVV10": 927.0, "rev-vdW-DF2": 893.0, "PBEsol": 905.0}], "agreement": {"margin": 10.0, "all methods": {"on_each_member's_sign": {"agree": 2, "disagree": 0}, "on_each_pair's_order": {"agree": 1, "disagree": 0}}, "rev-vdW-DF2 against r²SCAN+rVV10": {"on_each_member's_sign": {"agree": 2, "disagree": 0}, "on_each_pair's_order": {"agree": 1, "disagree": 0}, "mean_difference": -27.5, "mean_absolute_difference_as_percent_of_the_mean_size": 3.7, "mean_absolute_difference_in_changes_between_members_as_percent_of_their_mean_size": 3.5}, "PBEsol against r²SCAN+rVV10": {"on_each_member's_sign": {"agree": 2, "disagree": 0}, "on_each_pair's_order": {"agree": 1, "disagree": 0}, "mean_difference": -23.0, "mean_absolute_difference_as_percent_of_the_mean_size": 3.1, "mean_absolute_difference_in_changes_between_members_as_percent_of_their_mean_size": 0.5}}}, {"quantity": "the harmonic wavenumber of the highest heavy-atom stretch of O on two A and M, after the step, in cm⁻¹", "methods_and_checks": ["Plane-wave PAW DFT on slabs in VASP 6.6.1, with each method's force constants at its own minimum, for the atoms around the named group alone. In the quantity's name, M stands for an added group's central atom, A for one of the face's own atoms other than C, N, O or a chalcogen, and Hal for a halogen. A mean is over r²SCAN+rVV10's modes of that motion, by our code's assignment, whatever their phase or intensity, so neither it nor a highest mode need be where a member's band peaks. The other methods' modes are matched to those. Anharmonicity, which these values lack, lowers a stretch of H by about 4%, or more if it's hydrogen-bonded. Against 27 measured bands of groups on oxides and nitrides, mostly as powders or films, r²SCAN+rVV10's wavenumbers (with anharmonicity for stretches of H, and otherwise harmonic) are a median 1.5% off, or 27 cm⁻¹, with 11 too high. 25 are within 6%, and the worst is 9% off. Of 24 differences of 20 cm⁻¹ or more between like bands, 19 have the right sign, and their median error is 60%. 2 more measured bands couldn't be matched with a calculated one. 1 hadn't finished, and couldn't turn the verdict. That missed our marks, which were a median of 2.5%, nine in ten within 6%, four signs in five, and differences to 50%."], "members": [{"member": "hydroxylated monoclinic HfO₂(-111), with 2.3 terminal OH and 2.3 bridging OH per nm²", "note": "Here it's the highest heavy-atom stretch of O on two Hf and Ru.", "r²SCAN+rVV10": 578.0, "rev-vdW-DF2": 563.0, "PBEsol": 570.0}, {"member": "hydroxylated α-Al₂O₃(0001), with 15.3 bridging OH per nm²", "note": "Here it's the highest heavy-atom stretch of O on two Al and Ru.", "r²SCAN+rVV10": 774.0, "rev-vdW-DF2": 750.0, "PBEsol": 746.0}], "agreement": {"margin": 10.0, "all methods": {"on_each_member's_sign": {"agree": 2, "disagree": 0}, "on_each_pair's_order": {"agree": 1, "disagree": 0}}, "rev-vdW-DF2 against r²SCAN+rVV10": {"on_each_member's_sign": {"agree": 2, "disagree": 0}, "on_each_pair's_order": {"agree": 1, "disagree": 0}, "mean_difference": -19.5, "mean_absolute_difference_as_percent_of_the_mean_size": 2.9, "mean_absolute_difference_in_changes_between_members_as_percent_of_their_mean_size": 4.6}, "PBEsol against r²SCAN+rVV10": {"on_each_member's_sign": {"agree": 2, "disagree": 0}, "on_each_pair's_order": {"agree": 1, "disagree": 0}, "mean_difference": -18.0, "mean_absolute_difference_as_percent_of_the_mean_size": 2.7, "mean_absolute_difference_in_changes_between_members_as_percent_of_their_mean_size": 10.2}}}]}